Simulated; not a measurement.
{"material": "amorphous SiO₂/largely crystalline HfO₂ with an oxide layer of 50% Ba and 50% Tl, at 10.9×10¹⁴ cations/cm²", "family": "thinner and thicker dipole layers between amorphous silica and largely crystalline hafnia", "design": {"dopant": "Tl", "codopant": "Ba", "share": 50, "cations": 12}, "added_cations_1e14_per_cm2": {"Ba": 5.44, "Tl": 5.44}, "method": "Learned potentials made this structure. NEP89 quenched the two films, and PET-MAD relaxed them, and then, with every mass set to 25 u, melted the middle of the stack at 5000 K, held it at 3200 K for 4.5 ps, cooled it to 1400 K in 9 ps and then to 100 K, and relaxed it. r²SCAN at 500 eV (PAW, Γ point, dipole correction) then relaxed it for up to 12 steps, towards 0.12 eV/Å. Atoms tagged 0 stayed where the potentials put them, and those tagged 2 moved as one body. The undoped stacks' and crystalline oxides' values were calculated beforehand in the DFT code, with the same PAW files. A threshold shift is the vacuum step of a blank, which is the same stack with a layer of HfO₂, less this stack's. The blank's layer has as many cations as this one. What HSE06 adds to the blank is taken from a blank with eight. No cell was tested for whether bonds still join the silica to the hafnia.", "check_against_measurements": "At this dose the method failed its check. With La, Al and Y, mean shifts from the blank were 0.37 V off, where predicting no shift gives 0.29, though the three came out in the measured order. From the stack with no layer, which wasn't the check's zero, they were 0.20 V off. The measured values were interpolated or scaled from other doses, and the other elements and quantities are unchecked at this one. No measured shift was compared for Ba. No measured shift was compared for Tl.", "limits": "There is no silicon channel, gate metal or fixed charge, and the layer was put at the interface by hand. The potentials have no explicit long-range electrostatics. PET-MAD's energies favour large dipoles more than r²SCAN's do, so it probably exaggerates differences between layers. The slab's free faces can set its gap. The melt's height is fixed by an assumed volume for each oxide, which the added thickness mostly repeats.", "note": "This is one small glass. Its step scatters from glass to glass by 0.6 to 1.2 V, depending on the layer, so only the mean of many is a prediction. A state's shares are as the DFT code divides it among the atoms, and another division would give other shares.", "zero_of_the_shifts": "The blank only adds HfO₂ to HfO₂, which should shift nothing, yet its vacuum step lies 0.41 ± 0.05 V from that of the stack with no layer, for an unknown cause. So the zero of these shifts is unsure by about that much, and those from the blank were mostly more negative than the measured ones.", "threshold_shift_of_all_cells_V": {"mean": -1.543, "standard_error": 0.081, "cells": 124, "mean_from_the_stack_with_no_layer": -1.138}, "r2SCAN": {"vacuum_step_hafnia_less_silica_eV": -0.443, "slab_gap_eV": 3.071, "highest_filled_state_shares": {"O": 0.78, "Si": 0.0, "Hf": 0.01, "Ba": 0.07, "Tl": 0.13}, "lowest_empty_state_shares": {"O": 0.33, "Si": 0.02, "Hf": 0.01, "Ba": 0.05, "Tl": 0.59}, "threshold_shift_V": -1.412, "largest_force_left_eV_per_angstrom": 0.183, "dopants": {"Ba": {"effective_coordination_number": 4.82, "oxygen_bond_angstrom": 2.646, "share_of_its_oxygens_on_Si": 0.57, "share_of_its_oxygens_on_Hf": 0.43}, "Tl": {"effective_coordination_number": 3.39, "oxygen_bond_angstrom": 2.661, "share_of_its_oxygens_on_Si": 0.84, "share_of_its_oxygens_on_Hf": 0.16}}, "Si_O_Si_bridges": 41, "oxygens_on_one_Si": 14, "O_O_bonds": 0}, "structure_from_the_learned_potentials": {"cell_angstrom": [10.5, 10.5, 31.0], "elements": "O O Si O O Si O Si Si O O O Si O O O O O O O O O O Si O O O O O Si Si O Si Si O O O O Si O O O O Si Si O Si Si Si O O Si Si O Si O O O Si O O O Si O Si O O Si O O O Si O O Hf O O O Hf O Hf O O O O O O Hf O O Hf O O O O O Hf O Hf O Hf O Hf O Hf Hf O Hf Hf Hf O Hf O O Hf O O Hf O Hf O Hf O O O O O O O O Hf Hf O Hf O O O O Hf O Hf O O O Ba Tl O Tl Tl Ba Ba Ba Tl Tl O O O O O Tl O O O Ba Ba", "tags": "101110010000011110111100011001100101111000100010100000101101001000011010121221211211122112111121122211222212222121212122112212211112111222211212111111111111111111111", "positions_angstrom": [[6.556, 6.886, 11.272], [4.267, 9.809, 8.87], [8.217, 9.026, 15.775], [5.193, 0.962, 16.163], [1.843, 0.794, 12.853], [1.011, 0.326, 6.823], [6.202, 9.382, 6.95], [5.956, 1.009, 12.535], [4.406, 6.244, 7.291], [1.91, 1.123, 5.721], [3.037, 5.492, 7.682], [6.726, 3.792, 5.262], [10.164, 8.204, 6.71], [1.165, 6.538, 10.044], [10.379, 3.262, 13.755], [8.847, 5.383, 13.249], [8.59, 3.225, 11.69], [7.624, 4.59, 7.68], [2.824, 1.37, 10.148], [6.322, 1.806, 13.889], [3.878, 7.741, 18.179], [6.31, 9.954, 12.853], [8.337, 10.475, 7.94], [10.288, 6.881, 9.251], [7.386, 8.302, 8.988], [1.822, 4.05, 9.411], [8.231, 8.873, 11.511], [5.408, 3.419, 7.544], [9.9, 5.67, 8.245], [2.87, 0.649, 11.661], [7.871, 9.473, 12.98], [10.489, 1.35, 7.528], [3.357, 1.663, 6.248], [9.636, 4.119, 12.612], [8.288, 2.269, 6.608], [2.854, 5.372, 17.478], [4.351, 0.95, 12.282], [7.597, 8.089, 16.948], [7.688, 7.687, 10.504], [9.252, 4.658, 5.758], [2.946, 2.609, 7.529], [0.332, 9.541, 6.097], [9.002, 0.059, 13.216], [2.288, 4.052, 7.857], [7.985, 3.82, 6.29], [8.599, 2.178, 9.244], [7.661, 2.678, 10.517], [4.647, 9.438, 7.329], [2.839, 10.407, 9.375], [0.233, 6.815, 6.075], [1.908, 10.267, 8.047], [6.268, 4.406, 8.533], [8.918, 1.454, 7.846], [4.84, 5.424, 5.926], [6.602, 1.4, 15.528], [10.433, 8.205, 8.324], [2.627, 9.659, 10.857], [6.59, 3.796, 9.978], [7.622, 9.087, 7.603], [9.107, 6.896, 10.331], [4.16, 0.255, 6.476], [5.475, 5.844, 8.5], [1.572, 5.048, 10.684], [4.175, 7.852, 7.082], [10.364, 5.351, 6.713], [8.543, 8.26, 6.55], [1.026, 4.237, 6.856], [3.782, 6.635, 16.874], [7.331, 2.694, 16.138], [4.233, 2.712, 5.332], [6.742, 1.509, 11.195], [5.255, 3.833, 5.947], [7.791, 8.365, 14.234], [6.694, 0.805, 25.678], [7.557, 2.328, 21.678], [6.697, 4.305, 25.688], [1.443, 0.803, 25.678], [1.089, 9.583, 20.183], [2.739, 9.546, 25.309], [9.216, 8.961, 19.265], [7.017, 6.172, 21.548], [9.464, 2.553, 23.919], [6.287, 2.507, 20.236], [8.006, 4.403, 21.609], [2.955, 7.451, 15.748], [9.136, 7.805, 25.73], [6.742, 6.052, 23.726], [2.45, 4.453, 19.196], [5.389, 4.311, 22.118], [6.739, 9.555, 23.721], [1.681, 6.115, 21.621], [0.326, 0.573, 22.116], [5.537, 1.011, 22.136], [5.492, 7.744, 22.066], [6.743, 2.562, 23.724], [0.757, 5.717, 19.841], [9.557, 4.524, 20.148], [1.491, 6.049, 23.726], [2.741, 2.549, 25.312], [6.695, 7.806, 25.68], [6.303, 9.65, 21.52], [8.052, 0.261, 21.446], [7.99, 9.552, 25.305], [4.211, 9.548, 23.919], [0.077, 0.803, 24.205], [7.992, 2.551, 25.309], [3.954, 3.107, 19.272], [7.991, 6.052, 25.311], [2.74, 6.047, 25.314], [0.076, 7.802, 24.205], [3.884, 7.799, 25.736], [4.402, 2.778, 21.258], [3.889, 4.297, 25.738], [7.892, 8.122, 21.441], [5.325, 7.799, 24.208], [0.145, 7.76, 22.081], [4.214, 6.05, 23.926], [7.61, 7.867, 18.973], [1.443, 7.799, 25.681], [0.08, 4.302, 24.209], [2.77, 7.823, 21.712], [2.286, 9.833, 21.685], [9.136, 0.8, 25.73], [9.462, 9.553, 23.913], [9.423, 2.471, 20.843], [3.884, 0.794, 25.732], [1.494, 2.559, 23.725], [2.613, 3.964, 21.443], [0.234, 4.399, 22.092], [3.281, 5.955, 20.239], [4.324, 7.663, 20.182], [5.33, 4.302, 24.212], [2.792, 1.361, 21.404], [1.035, 2.514, 21.51], [5.991, 6.472, 19.819], [4.216, 2.552, 23.925], [1.489, 9.55, 23.722], [9.139, 4.3, 25.732], [5.325, 0.8, 24.206], [6.205, 9.141, 19.553], [9.67, 9.343, 21.177], [1.446, 4.302, 25.687], [4.11, 9.674, 20.714], [9.464, 6.052, 23.922], [1.0, 8.423, 17.718], [10.198, 0.384, 11.149], [0.256, 4.587, 11.512], [9.255, 4.444, 16.096], [9.59, 1.55, 18.519], [0.122, 0.937, 15.038], [3.603, 9.729, 14.872], [3.871, 0.522, 18.346], [10.446, 7.287, 13.303], [2.441, 3.828, 13.723], [7.609, 0.058, 15.676], [8.434, 6.198, 19.846], [8.876, 3.856, 18.436], [0.988, 3.061, 19.516], [9.808, 9.044, 15.822], [4.145, 7.174, 10.644], [5.196, 6.029, 16.356], [2.084, 10.491, 16.597], [2.809, 5.164, 11.686], [6.205, 4.122, 18.098], [6.439, 5.964, 13.869]]}, "structure_after_r2SCAN": {"cell_angstrom": [10.5, 10.5, 31.0], "elements": "O O Si O O Si O Si Si O O O Si O O O O O O O O O O Si O O O O O Si Si O Si Si O O O O Si O O O O Si Si O Si Si Si O O Si Si O Si O O O Si O O O Si O Si O O Si O O O Si O O Hf O O O Hf O Hf O O O O O O Hf O O Hf O O O O O Hf O Hf O Hf O Hf O Hf Hf O Hf Hf Hf O Hf O O Hf O O Hf O Hf O Hf O O O O O O O O Hf Hf O Hf O O O O Hf O Hf O O O Ba Tl O Tl Tl Ba Ba Ba Tl Tl O O O O O Tl O O O Ba Ba", "tags": "101110010000011110111100011001100101111000100010100000101101001000011010121221211211122112111121122211222212222121212122112212211112111222211212111111111111111111111", "positions_angstrom": [[6.558, 6.925, 11.207], [4.267, 9.809, 8.87], [8.246, 9.037, 15.434], [5.213, 1.148, 16.043], [1.806, 1.096, 12.688], [1.011, 0.326, 6.823], [6.202, 9.382, 6.95], [5.957, 1.053, 12.413], [4.406, 6.244, 7.291], [1.91, 1.123, 5.721], [3.037, 5.492, 7.682], [6.726, 3.792, 5.262], [10.164, 8.204, 6.71], [1.206, 6.572, 9.979], [10.532, 3.488, 13.717], [8.922, 5.492, 13.238], [8.606, 3.29, 11.716], [7.624, 4.59, 7.68], [2.895, 1.456, 10.013], [6.334, 1.814, 13.768], [3.868, 8.068, 17.524], [6.264, 9.977, 12.63], [8.337, 10.475, 7.94], [10.288, 6.881, 9.251], [7.386, 8.302, 8.988], [1.836, 4.045, 9.401], [8.26, 8.96, 11.314], [5.408, 3.419, 7.544], [9.9, 5.67, 8.245], [2.867, 0.83, 11.558], [7.849, 9.554, 12.749], [10.489, 1.35, 7.528], [3.357, 1.663, 6.248], [9.689, 4.251, 12.573], [8.288, 2.269, 6.608], [2.716, 5.706, 16.881], [4.348, 1.078, 12.182], [7.695, 8.021, 16.556], [7.72, 7.688, 10.462], [9.252, 4.658, 5.758], [2.946, 2.609, 7.529], [0.332, 9.541, 6.097], [8.893, 0.223, 12.978], [2.288, 4.052, 7.857], [7.985, 3.82, 6.29], [8.599, 2.178, 9.244], [7.706, 2.738, 10.52], [4.647, 9.438, 7.329], [2.856, 10.452, 9.349], [0.233, 6.815, 6.075], [1.908, 10.267, 8.047], [6.268, 4.406, 8.533], [8.918, 1.454, 7.846], [4.84, 5.424, 5.926], [6.651, 1.439, 15.405], [10.433, 8.205, 8.324], [2.601, 9.787, 10.852], [6.629, 3.857, 9.985], [7.622, 9.087, 7.603], [9.106, 6.857, 10.319], [4.16, 0.255, 6.476], [5.475, 5.844, 8.5], [1.579, 5.084, 10.64], [4.175, 7.852, 7.082], [10.364, 5.351, 6.713], [8.543, 8.26, 6.55], [1.026, 4.237, 6.856], [3.681, 6.927, 16.278], [7.497, 2.658, 15.965], [4.233, 2.712, 5.332], [6.749, 1.564, 11.096], [5.255, 3.833, 5.947], [7.8, 8.413, 13.936], [6.748, 1.269, 25.094], [7.645, 2.749, 21.142], [6.751, 4.768, 25.104], [1.497, 1.267, 25.095], [1.175, 10.05, 19.613], [2.793, 10.009, 24.726], [9.276, 9.386, 18.707], [7.013, 6.513, 21.02], [9.518, 3.016, 23.335], [6.405, 3.01, 19.691], [8.085, 4.798, 21.128], [2.794, 7.689, 15.145], [9.19, 8.268, 25.147], [6.796, 6.515, 23.142], [2.512, 4.864, 18.664], [5.46, 4.828, 21.524], [6.793, 10.018, 23.137], [1.752, 6.582, 21.047], [0.383, 1.03, 21.536], [5.6, 1.476, 21.547], [5.532, 8.186, 21.481], [6.797, 3.025, 23.14], [0.806, 6.141, 19.278], [9.623, 4.953, 19.633], [1.545, 6.513, 23.142], [2.795, 3.012, 24.728], [6.749, 8.27, 25.096], [6.338, 10.085, 20.927], [8.102, 0.701, 20.843], [8.044, 10.015, 24.721], [4.265, 10.011, 23.335], [0.131, 1.266, 23.621], [8.046, 3.014, 24.725], [4.07, 3.598, 18.721], [8.045, 6.515, 24.728], [2.794, 6.51, 24.73], [0.13, 8.265, 23.622], [3.938, 8.262, 25.152], [4.498, 3.244, 20.692], [3.943, 4.761, 25.154], [7.928, 8.586, 20.853], [5.379, 8.263, 23.625], [0.216, 8.228, 21.494], [4.268, 6.513, 23.342], [7.684, 8.218, 18.56], [1.497, 8.262, 25.098], [0.134, 4.766, 23.625], [2.842, 8.272, 21.135], [2.354, 10.263, 21.132], [9.19, 1.263, 25.146], [9.516, 10.017, 23.329], [9.494, 2.914, 20.253], [3.938, 1.257, 25.148], [1.548, 3.022, 23.141], [2.694, 4.412, 20.874], [0.312, 4.845, 21.508], [3.316, 6.424, 19.64], [4.396, 8.105, 19.561], [5.384, 4.765, 23.629], [2.876, 1.81, 20.82], [1.117, 2.942, 20.934], [6.04, 6.861, 19.262], [4.27, 3.015, 23.341], [1.543, 10.013, 23.138], [9.193, 4.764, 25.148], [5.379, 1.263, 23.622], [6.222, 9.494, 18.986], [9.711, 9.8, 20.608], [1.5, 4.765, 25.103], [4.158, 10.115, 20.126], [9.518, 6.515, 23.338], [1.028, 8.66, 17.363], [10.221, 0.4, 10.976], [0.227, 4.623, 11.374], [10.12, 5.252, 15.87], [9.43, 1.945, 17.968], [-0.028, 1.142, 14.792], [3.696, 10.022, 14.667], [3.525, 1.088, 17.98], [10.945, 7.545, 13.556], [2.564, 3.842, 13.697], [7.552, 0.022, 15.482], [8.501, 6.592, 19.438], [9.046, 4.404, 17.81], [1.127, 3.416, 18.939], [9.846, 9.087, 15.413], [4.105, 7.257, 10.737], [5.07, 6.274, 15.772], [1.979, 10.767, 16.178], [2.819, 5.194, 11.636], [6.356, 4.465, 17.494], [6.518, 5.979, 13.613]]}, "run_times": ["melt and quench of 2 cells with the learned potential PET-MAD, 64 runs (165 atoms): 3,746 to 5,618 s each on 4 vCPUs (AMD EPYC).", "r²SCAN relaxation, 124 runs (165 atoms): 135 to 843 s each on 16 vCPUs (AMD EPYC, Intel Xeon).", "HSE06 single point, 4 runs (165 atoms): 507 to 550 s each on 16 vCPUs (AMD EPYC)."]}